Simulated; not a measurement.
{"formula": "Cs3Ca2H7", "space_group": "I4/mmm", "property": "orbital make-up of the electronic states", "method": {"name": "r²SCAN, with Löwdin's projections of the states", "program": "our DFT code", "known_error": "In our tests on 61 crystals, our DFT code and VASP agreed within 0.05 eV on a centre and 1 point on a share nine times in ten, but another choice of orbitals often changes a share by 10 to 60% of itself, and typically moves a centre by 0.1 eV, or by 0.3 for an early metal's d and 0.7 for a metal's p."}, "notes": ["Our DFT code projects the states on free atoms' orbitals, made orthogonal by Löwdin's method, and our own script averages over energy, so counts and shares are approximate.", "A shell's centre is the mean energy of the middle 80% of its filled states, over all its element's atoms, and its marks are the means around their 10% and 90% points. Its count includes its share of the bonds, so a formally empty shell has one too.", "Energies are from the valence-band top, and states are counted down to −12 eV, or −17 for Cs 5p. A shell may have gaps between its marks, so its centre is a mean and needn't be a level. Weight in a distant band can pull a mark far out, and the centre too.", "The shares of the highest filled and the lowest empty state are means over any states that are degenerate with them. Those within 0.3 eV can differ, since a flatter band nearby can outweigh that state.", "The empty d shell of Ca is projected on for the shares, and not for the counts.", "The empty d shell of Cs isn't projected on, so the other atoms' shares take in part of that weight.", "The d shell of Ca is wide enough to take in part of the neighbours' states, so its weight in the filled states can be too high.", "These states are calculated without spin–orbit coupling, which would split Cs 5p.", "The remaining notes are on the crystal's structure and ground state.", "The gap in r²SCAN is typically 20 to 30% too narrow, by our tests."], "caution": "Some of these results are doubtful; see the notes after them.", "values": {"filled_shells": {"Cs 5p": {"electrons_per_atom": 6.0, "centre_eV": -7.66, "lower_mark_eV": -8.0, "upper_mark_eV": -7.4}, "H 1s": {"electrons_per_atom": 1.6, "centre_eV": -0.77, "lower_mark_eV": -1.7, "upper_mark_eV": -0.3}}, "shares_within_0.3_eV_of_the_valence_band_top_percent": {"H 1s": 82, "Ca 3d": 7, "the rest": 11}, "shares_within_0.3_eV_of_the_conduction_band_bottom_percent": {"Ca 3d": 58, "H 1s": 1, "the rest": 41}, "shares_of_the_highest_filled_state_percent": {"H 1s": 91, "Ca 3d": 2, "the rest": 8}, "shares_of_the_lowest_empty_state_percent": {"Ca 3d": 55, "the rest": 45}}, "structure": {"cell": {"a": 4.596, "c": 24.734}, "sites": [["Cs", "2a", 0, 0, 0], ["Cs", "4e", 0, 0, 0.186], ["Ca", "4e", 0, 0, 0.4066], ["H", "2b", 0, 0, 0.5], ["H", "4e", 0, 0, 0.314], ["H", "8g", 0, 0.5, 0.0937]], "relaxed_in": "r²SCAN", "starting_structure": "a calculated one, made by putting other elements into a structure from the Materials Project or the Crystallography Open Database and relaxing it with the learned potential PET-OMat"}, "ground_state": {"method": "r²SCAN", "program": "our DFT code", "energy_above_hull_meV_per_atom": 2, "magnetic_order": "none"}, "notes_on_the_results": {"notes": ["The highest energy at which Cs 5p holds most of the states is −7.29 eV, and the next band begins 4.55 eV above that.", "The rest of the states lies in shells that aren't named, such as most elements' outer s, or in no orbital, as between the atoms. At the conduction-band bottom it is so large that the named shells are a poor description. Most metals' empty p shells aren't projected on, so their neighbours' counts and shares take in part of that weight."]}, "run_times": {"this_property": ["Our DFT code, r²SCAN single point with density of states, 2 runs (12 atoms, 6×6×6 k-mesh, 12×12×12 k-mesh for the density of states): 19 to 24 s each on 16 vCPUs (Intel Xeon).", "Of these, the runs added for the analysis of the shells (methods run: r²SCAN) used 6.4 vCPU-minutes.", "Of these, the runs added for the analysis of the band edges (methods run: r²SCAN) used 5.1 vCPU-minutes.", "A calculation may also rest on runs that weren't added for it."]}}